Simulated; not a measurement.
{"formula": "KCuAsO4", "space_group": "I-4", "property": "magnetic ground state among collinear orders", "method": {"name": "r²SCAN", "program": "dft", "known_error": "On insulators without a U in our tests, it told rightly whether a magnet has a net moment or is an antiferromagnet in 124 of 135, missed measured ordered moments by 0.4 μB on average, and gave an order to 9 of 22 that really have none. Its competing phases and elements may have used any of our builds. Put on one zero, their energies agreed within 0.13 meV per atom in nine of ten, but about one magnetic run in fifty ended in another state."}, "notes": ["The moments are spins alone, and a site's is that within a sphere whose radius is about 0.4 of its atom's shortest bond."], "caution": "Some of these results are doubtful; see the notes after them.", "structure": {"cell": {"a": 5.822, "c": 6.567}, "sites": [["K", "2a", 0, 0, 0], ["Cu", "2b", 0, 0, 0.5], ["As", "2c", 0, 0.5, 0.25], ["O", "8g", 0.1177, 0.2853, 0.3899]], "relaxed_in": "r²SCAN", "starting_structure": "a calculated one from the Alexandria database"}, "values": {"magnetic_order": "ferromagnetic", "kind_of_order_is_decided_in_this_method": true, "net_moment_μB_per_formula_unit": 1.0, "magnetisation_T": 0.1, "site_moments_μB": {"Cu": 0.7, "O": 0.06}, "list_of_orders": [{"order": "parallel spins", "energy_meV_per_magnetic_atom": 0}, {"order": "spins opposed in 1/4 of the Cu–Cu pairs at 5.27 Å, half at 5.82 Å and none at 6.57 Å", "energy_meV_per_magnetic_atom": 1.1}, {"order": "spins opposed in half of the Cu–Cu pairs at 5.27 Å, all at 5.82 Å and none at 6.57 Å", "energy_meV_per_magnetic_atom": 2.3}, {"order": "spins opposed in half of the Cu–Cu pairs at 5.27 Å, half at 5.82 Å and all at 6.57 Å", "energy_meV_per_magnetic_atom": 2.3}, {"order": "spins opposed in all of the Cu–Cu pairs at 5.27 Å, none at 5.82 Å and none at 6.57 Å", "energy_meV_per_magnetic_atom": 4.7}]}, "ground_state": {"method": "r²SCAN", "program": "dft", "energy_above_hull_meV_per_atom": 74}, "notes_on_the_results": {"notes": ["By their coarse meshes of k-points, the list's energies can be several meV off.", "The crystal lies 74 meV per atom above another structure of this formula, one from our own calculations in space group P-1.", "This is the lowest state found from eight collinear starts. The list's distances and energies, per Cu, are from rougher runs with fewer k-points, on the structure relaxed from parallel spins. With the full k-points, and relaxed only where that promised a gain, the best other state of short period (spins opposed in half of the pairs at 5.27 Å, all at 5.82 Å and none at 6.57 Å) lies 2.3 meV per Cu higher. An order that turns over less often, as with two layers up and two down, or unevenly, as with one spin in four, lies closer to parallel spins, at +1.2 meV per Cu with the full k-points, but isn't counted as the best other state. The list leaves out further states, from +2.3 up.", "Without a U, the gap in r²SCAN of a compound with moments on an open d shell can be several times too narrow."]}}